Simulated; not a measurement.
{"formula": "FeCl2·2H2O", "space_group": "C2/m", "property": "electric field gradients and quadrupole couplings", "method": {"name": "r²SCAN+U+rVV10 (U = 2.5 eV on Fe)", "program": "dft", "known_error": "In our tests on 74 crystals, none a known magnet or with a U, 83 quadrupole couplings lay typically 10% from the measured ones, but small ones can be far off, and in four salts with nearly degenerate d orbitals Fe's Mössbauer splittings were mostly 1.6 to 3 times too large."}, "notes": ["The gradients are for atoms at rest. Vzz is the tensor's principal value of largest size. A coupling is the size of eQVzz/h, for the isotope's tabulated quadrupole moment Q (Stone, IAEA, INDC(NDS)-0833, 2021).", "The gradients are those of the magnetic state, whose order, uneven filling of the orbitals or slight distortion can give a site a gradient or an asymmetry that the structure's symmetry forbids. Where it makes a site's atoms differ, the largest is given. An NQR line leaves out the hyperfine field of that order, which would split it.", "Our tests had no ²H. Where water or a CH₃, NH₃ or NH₄ group turns, a measured coupling is an average, and can be far smaller.", "The remaining notes are on the crystal's structure and ground state.", "In our tests on oxides, the gap in r²SCAN with a U missed measured ones by 0.5 eV on average, and was about as often too wide as too narrow.", "r²SCAN+U+rVV10 can choose the wrong magnetic order, or give one to a crystal that really has none."], "caution": "Some of these results are doubtful; see the notes after them.", "structure": {"cell": {"a": 7.184, "b": 8.418, "c": 3.634, "beta": 97.61}, "sites": [["Fe", "2a", 0, 0, 0], ["O", "4g", 0, 0.2437, 0], ["H", "8j", 0.0841, 0.3121, 0.1629], ["Cl", "4i", 0.2442, 0, 0.5521]], "relaxed_in": "r²SCAN+U+rVV10 (U = 2.5 eV on Fe)", "starting_structure": "a measured one from the Crystallography Open Database"}, "values": {"sites": {"Fe": {"Vzz_1e21_V_per_m2": 15.4, "asymmetry": 0.03}, "O": {"Vzz_1e21_V_per_m2": -15.8, "asymmetry": 0.58, "isotope": "17O", "quadrupole_coupling_size_MHz": 9.8, "highest_NQR_line_MHz": 2.78}, "H": {"Vzz_1e21_V_per_m2": 3.7, "asymmetry": 0.14, "isotope": "2H", "quadrupole_coupling_size_MHz": 0.256, "highest_NQR_line_MHz": 0.201}, "Cl": {"Vzz_1e21_V_per_m2": 3.63, "asymmetry": 0.84, "Vzz_axis": "at 48° to the line to its nearest atom, an H", "isotope": "35Cl", "quadrupole_coupling_size_MHz": 7.17, "highest_NQR_line_MHz": 3.99}}}, "ground_state": {"method": "r²SCAN+U+rVV10", "program": "dft", "energy_above_hull_meV_per_atom": 0, "magnetic_order": "antiferromagnetic"}, "notes_on_the_results": {"notes": ["By Löwdin's projections, Cl's p orbital along the axis of Vzz holds 1.84 electrons, and the two across it 1.90 each on average. These counts move charge from anions to cations, so they compare only between sites with like neighbours, and to about 0.03 electron. In our tests an imbalance of under 0.2 electron followed the gradient poorly.", "Where the asymmetry is near 1, Vzz's sign and axis say little.", "The remaining notes are on the crystal's structure and ground state.", "The electrons with a U may settle in several states, and this is the lowest that a search found in this cell."]}, "run_times": {"this_property": ["r²SCAN+U+rVV10 single point with electric field gradients (18 atoms, 180 k-points, spin-polarised): 13 s on 16 vCPUs (AMD EPYC).", "r²SCAN+U+rVV10 single point (18 atoms, 180 k-points, spin-polarised): 16 s on 16 vCPUs (AMD EPYC).", "Together these used 7.7 vCPU-minutes."]}}